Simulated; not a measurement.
{"formula": "MoGaAl", "space_group": "P-1", "property": "optical response and colour of a metal", "method": {"name": "r²SCAN", "program": "dft", "known_error": "In our tests on 21 metals, its reflectance near 633 nm missed the measured one by 4 percentage points in the median, but by 19 to 28 in copper, TiN and AuAl₂, and in an earlier test by 38 in VN."}, "notes": ["The spectrum is that of independent particles, without local fields or spin–orbit coupling. The free electrons' damping isn't calculated, but taken as 0.1 eV. The transitions between bands are smeared by 0.1 eV, and their lifetimes, which would smooth peaks and dips, are left out.", "A reflectance is a flat surface's at normal incidence, and the colour is that of its mirror reflection in daylight. They and ε are means over polarisations. The film is free-standing and has that mean ε, and the sunlight is AM1.5G. The sphere is far smaller than the wavelength, and a value for a range is a mean over photon energy.", "The lowest plasmon is taken as the first energy at which ε₁ rises through zero with an ε₂ under 2, or under 5 if that zero is sharp. The strongest peak of energy loss can lie far higher. Over 8 eV ε₁ often grazes zero, so the plasmon can be many eV wide, and another zero could have counted. Its energy hasn't been tested against measurement."], "values": {"unscreened_plasma_energy_of_free_electrons_eV": 1.76, "least_unscreened_plasma_energy_over_polarisations_eV": 1.56, "polarisation_of_plasmon_and_onset": "in the direction in which the crystal conducts best", "lowest_plasmon_eV": 18.15, "interband_onset_eV": null, "reflectance_percent": {"450 nm": 47, "550 nm": 51, "633 nm": 51, "650 nm": 51}, "permittivity_at_633_nm": {"ε1": 11, "ε2": 23}, "interband_ε2": {"0.5 eV": 38, "0.75 eV": 34, "1 eV": 25, "1.25 eV": 22, "1.5 eV": 22, "2 eV": 22, "3 eV": 16, "5 eV": 16}, "colour_CIELAB": {"L*": 76, "a*": -2, "b*": 4, "C*": 4}, "sunlight_absorbed_by_an_opaque_piece_percent": 49, "daylight_through_a_10_nm_film_percent": 20, "width_of_hyperbolic_range_eV": 0.0, "absorption_of_a_small_sphere_in_water_um2_per_um3": {"400 to 700 nm": 10, "700 to 1350 nm": 3.8}, "mean_interband_ε2_from_800_to_2500_nm": 27}, "structure": {"cell": {"a": 4.776, "b": 4.905, "c": 4.979, "alpha": 63.91, "beta": 82.37, "gamma": 61.06}, "sites": [["Mo", "2i", 0.2085, 0.3957, 0.2173], ["Ga", "2i", 0.4514, 0.2854, 0.7408], ["Al", "2i", 0.1142, 0.9777, 0.7437]], "relaxed_in": "r²SCAN", "starting_structure": "a calculated one from the Alexandria database"}, "ground_state": {"method": "r²SCAN", "program": "dft", "energy_above_hull_meV_per_atom": 105, "magnetic_order": "none"}, "notes_on_the_results": {"notes": ["The free electrons' plasma energy is 1.76 eV (2.0 at 19° from c, 1.7 at 20° from a and 1.6 at 15° from b). The plasmon is given for light polarised in the direction in which the crystal conducts best. That polarisation's ε₁ first rises through zero at 0.15 eV, but with an ε₂ of 201 that is too damped to count as a plasmon. The lowest zero that is sharp, or has little loss, is the plasmon at 18.15 eV.", "Up to 8 eV, the mean ε₂ of the transitions between bands has a local peak of 18 at 5.6 eV. For light polarised in the direction in which the crystal conducts best, the ε₂ of the transitions between bands is already over 1 at 0.3 eV, the lowest energy that is looked at, so no onset is given. A clear window, in which it stays under 1 just above the plasmon, is looked for only where the plasmon lies under 5 eV.", "At 633 nm, depending on the polarisation, the reflectance runs from 47 to 56%, a contrast of 10 points by the unrounded values.", "The absorption of a small sphere of it in water has no strong, clear peak between 0.5 and 5 eV, but rises to 29 μm² per μm³ by 5 eV. The sphere's plasmon needs ε₁ near −3.5 and a small ε₂.", "From 4.05 eV to 5.13 eV, ε₁ is negative for one polarisation and positive for another, and that is the widest of several such stretches. But to count as hyperbolic it has to be larger in size than ε₂ in both, and no such range is 0.05 eV wide. Within that stretch it comes nearest at 4.24 eV, where ε is −1.2 + 16i at 51° from c and 6.8 + 12i at 31° from b."]}, "run_times": {"this_property": ["r²SCAN single point with independent-particle optics (6 atoms, 9×9×9 k-mesh, 70 bands, k·p interpolation between the k-points): 41 s on 16 vCPUs (Intel Xeon)."]}}